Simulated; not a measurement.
{"formula": "Cs4Pr3BiS8", "space_group": "R-3m", "property": "effective masses", "method": {"name": "r²SCAN+rVV10 without spin–orbit coupling or phonons, as the bare bands' conductivity masses, averaged over each edge's carriers at 300 K", "program": "Our DFT code and BoltzTraP2 26.3.1", "known_error": "We have no test with 4f electrons in the core, and in our tests against HSE06 with spin–orbit coupling, r²SCAN's mean masses were 8% off for the electrons of 12 semiconductors and 13% off for the holes of nine, which were mostly too light."}, "notes": ["A carrier's mass is the harmonic mean over directions.", "The distance to the next band is the least at one k-point, among the states within 0.1 eV of the edge.", "Spin–orbit coupling on its heavy atoms can change the masses markedly.", "Real 4f levels, which are left out, can lie within the gap, and then take the place of a band edge.", "The calculated cell is nearly 4 copies of a smaller one. That folds the bands, so the next band can be the same one, brought from another wavevector.", "The remaining notes are on the crystal's structure and ground state.", "Pr is calculated as trivalent, with its 4f electrons held in the core, so their moment and levels are left out. Its PAW file is pslibrary's, regenerated with an added f projector that was set by agreement with VASP.", "The gap in r²SCAN+rVV10 is usually too narrow, but the 4f levels that are left out, above all Pr's and Tb's, can really lie inside a wide gap, and make the real one narrower still.", "The ground state's values with spin–orbit coupling are our DFT code's without it, plus the changes that VASP finds in r²SCAN, since our DFT code can't add it with our PAW files that hold 4f electrons in the core."], "values": {"electron_mass_mₑ": 0.6, "electron_masses_by_direction_mₑ": {"in the ab plane": 0.57, "along c": 0.65}, "electron_density_of_states_mass_mₑ": 0.95, "effective_density_of_conduction_states_at_300_K_per_cm3": 2.3e+19, "distance_to_the_next_conduction_band_eV": 0.0, "hole_mass_mₑ": 1.4, "hole_masses_by_direction_mₑ": {"in the ab plane": 1.0, "along c": 4.2}, "hole_density_of_states_mass_mₑ": 4.9, "effective_density_of_valence_states_at_300_K_per_cm3": 2.7e+20, "distance_to_the_next_valence_band_eV": 0.22}, "structure": {"cell": {"a": 8.447, "c": 24.158}, "sites": [["Cs", "3a", 0, 0, 0], ["Cs", "9e", 0.5, 0, 0], ["Pr", "9d", 0.5, 0, 0.5], ["Bi", "3b", 0, 0, 0.5], ["S", "6c", 0, 0, 0.2301], ["S", "18h", 0.1655, 0.8345, 0.5634]], "relaxed_in": "r²SCAN+rVV10", "starting_structure": "a calculated one from the Alexandria database"}, "ground_state": {"method": "r²SCAN+rVV10", "program": "our DFT code", "energy_above_hull_meV_per_atom": 1, "magnetic_order_without_4f_moments": "none"}, "notes_on_the_results": {"notes": ["Two bands meet at the conduction bottom, to within 5 meV."]}, "run_times": {"this_property": ["Our DFT code, r²SCAN+rVV10 single point with band energies, 6 runs (16 atoms, 25 k-points): from 13 s (bands at 17 k-points) to 43 s (bands at 225 k-points) on 16 vCPUs (Intel Xeon), summing to 3.5 min.", "BoltzTraP2, band interpolation and Boltzmann transport (16 atoms, 7 bands, 572 irreducible k-points): 10 s on 4 vCPUs (AMD EPYC).", "Together these used 56 vCPU-minutes."]}}